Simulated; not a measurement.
{"formula": "ZnGe2F6", "space_group": "C2/c", "property": "infrared spectrum", "method": {"name": "r²SCAN+rVV10, from the harmonic vibrations at Γ and the Born charges, with the response to a field in r²SCAN", "program": "dft", "known_error": "In our tests of r²SCAN on 200 measured infrared and Raman lines of 41 crystals, half of the frequencies were within 1.6% and nine in ten within 7%, soft ones worst, but no intensity was compared with a measurement."}, "notes": ["By symmetry, the optical modes are 13Ag + 14Bg, seen in Raman spectra alone; and 12Au + 12Bu, seen in infrared spectra alone.", "Only a few kinds of bond are examined in naming a mode's motion, so it may also stretch others.", "The lines are at their harmonic, transverse frequencies. Stability away from Γ wasn't calculated. Intensities are areas, averaged over directions and for a mole of the formula as it's written. A relative one has the largest as 100, and is null where symmetry forbids the line. Brackets give the direction of the field that is absorbed. Only the main shares of the kinetic energy are given.", "The remaining notes are on the crystal's structure and ground state.", "The gap of a halide in r²SCAN+rVV10 is typically 25 to 35% too narrow, by our tests."], "caution": "Some of these results are doubtful; see the notes after them.", "values": {"infrared_active_lines": 24, "strongest_line_cm-1": 388, "its_intensity_km_per_mol": 463, "total_intensity_km_per_mol": 2214, "highest_polar_longitudinal_frequency_cm-1": 630, "lines": [{"frequency_cm-1": 33, "symmetry": "Bg", "relative_intensity": null, "raman_active": true, "kinetic_energy": "Ge 58%, F 39%"}, {"frequency_cm-1": 50, "symmetry": "Au (∥ b)", "relative_intensity": 0, "raman_active": false, "kinetic_energy": "Ge 46%, F 27%, Zn 27%"}, {"frequency_cm-1": 60, "symmetry": "Bu (⊥ b)", "relative_intensity": 2, "raman_active": false, "kinetic_energy": "F 50%, Ge 50%"}, {"frequency_cm-1": 63, "symmetry": "Bg", "relative_intensity": null, "raman_active": true, "kinetic_energy": "Ge 66%, F 27%"}, {"frequency_cm-1": 63, "symmetry": "Ag", "relative_intensity": null, "raman_active": true, "kinetic_energy": "Ge 70%, F 23%"}, {"frequency_cm-1": 86, "symmetry": "Ag", "relative_intensity": null, "raman_active": true, "kinetic_energy": "Ge 61%, F 34%"}, {"frequency_cm-1": 86, "symmetry": "Bu (⊥ b)", "relative_intensity": 4, "raman_active": false, "kinetic_energy": "Zn 42%, F 40%, Ge 18%"}, {"frequency_cm-1": 87, "symmetry": "Au (∥ b)", "relative_intensity": 1, "raman_active": false, "kinetic_energy": "Ge 72%, F 27%"}, {"frequency_cm-1": 97, "symmetry": "Bg", "relative_intensity": null, "raman_active": true, "kinetic_energy": "Ge 40%, F 37%, Zn 23%"}, {"frequency_cm-1": 99, "symmetry": "Ag", "relative_intensity": null, "raman_active": true, "kinetic_energy": "F 82%"}, {"frequency_cm-1": 111, "symmetry": "Bu (⊥ b)", "relative_intensity": 18, "raman_active": false, "kinetic_energy": "F 85%"}, {"frequency_cm-1": 113, "symmetry": "Au (∥ b)", "relative_intensity": 3, "raman_active": false, "kinetic_energy": "F 83%, Ge 17%"}, {"frequency_cm-1": 119, "symmetry": "Bu (⊥ b)", "relative_intensity": 2, "raman_active": false, "kinetic_energy": "F 41%, Ge 35%, Zn 25%"}, {"frequency_cm-1": 122, "symmetry": "Bg", "relative_intensity": null, "raman_active": true, "kinetic_energy": "F 67%, Ge 19%"}, {"frequency_cm-1": 139, "symmetry": "Bg", "relative_intensity": null, "raman_active": true, "kinetic_energy": "F 56%, Zn 25%, Ge 20%"}, {"frequency_cm-1": 144, "symmetry": "Ag", "relative_intensity": null, "raman_active": true, "kinetic_energy": "F 48%, Ge 39%"}, {"frequency_cm-1": 145, "symmetry": "Au (∥ b)", "relative_intensity": 0, "raman_active": false, "kinetic_energy": "F 82%, Ge 18%"}, {"frequency_cm-1": 163, "symmetry": "Bg", "relative_intensity": null, "raman_active": true, "kinetic_energy": "F 55%, Zn 37%"}, {"frequency_cm-1": 167, "symmetry": "Ag", "relative_intensity": null, "raman_active": true, "kinetic_energy": "F 51%, Zn 38%"}, {"frequency_cm-1": 184, "symmetry": "Bu (⊥ b)", "relative_intensity": 22, "raman_active": false, "kinetic_energy": "F 88%"}, {"frequency_cm-1": 185, "symmetry": "Au (∥ b)", "relative_intensity": 0, "raman_active": false, "kinetic_energy": "F 73%, Ge 18%"}, {"frequency_cm-1": 187, "symmetry": "Ag", "relative_intensity": null, "raman_active": true, "kinetic_energy": "F 71%, Ge 20%"}, {"frequency_cm-1": 203, "symmetry": "Bu (⊥ b)", "relative_intensity": 13, "raman_active": false, "kinetic_energy": "F 75%, Zn 22%"}, {"frequency_cm-1": 226, "symmetry": "Bg", "relative_intensity": null, "raman_active": true, "kinetic_energy": "F 80%"}, {"frequency_cm-1": 227, "symmetry": "Ag", "relative_intensity": null, "raman_active": true, "kinetic_energy": "F 65%, Ge 33%"}, {"frequency_cm-1": 234, "symmetry": "Au (∥ b)", "relative_intensity": 0, "raman_active": false, "kinetic_energy": "F 70%, Ge 27%"}, {"frequency_cm-1": 254, "symmetry": "Bu (⊥ b)", "relative_intensity": 41, "raman_active": false, "kinetic_energy": "F 52%, Ge 35%", "motion": "stretches Ge–F"}, {"frequency_cm-1": 259, "symmetry": "Bg", "relative_intensity": null, "raman_active": true, "kinetic_energy": "Zn 48%, F 30%, Ge 22%"}, {"frequency_cm-1": 264, "symmetry": "Au (∥ b)", "relative_intensity": 5, "raman_active": false, "kinetic_energy": "F 89%"}, {"frequency_cm-1": 270, "symmetry": "Bg", "relative_intensity": null, "raman_active": true, "kinetic_energy": "F 92%"}, {"frequency_cm-1": 273, "symmetry": "Ag", "relative_intensity": null, "raman_active": true, "kinetic_energy": "F 88%"}, {"frequency_cm-1": 278, "symmetry": "Au (∥ b)", "relative_intensity": 0, "raman_active": false, "kinetic_energy": "F 74%, Zn 19%"}, {"frequency_cm-1": 295, "symmetry": "Ag", "relative_intensity": null, "raman_active": true, "kinetic_energy": "F 95%"}, {"frequency_cm-1": 299, "symmetry": "Bu (⊥ b)", "relative_intensity": 7, "raman_active": false, "kinetic_energy": "F 75%"}, {"frequency_cm-1": 302, "symmetry": "Bg", "relative_intensity": null, "raman_active": true, "kinetic_energy": "F 73%, Zn 16%"}, {"frequency_cm-1": 326, "symmetry": "Bu (⊥ b)", "relative_intensity": 85, "raman_active": false, "kinetic_energy": "F 81%"}, {"frequency_cm-1": 354, "symmetry": "Bg", "relative_intensity": null, "raman_active": true, "kinetic_energy": "F 85%", "motion": "stretches Ge–F"}, {"frequency_cm-1": 358, "symmetry": "Au (∥ b)", "relative_intensity": 35, "raman_active": false, "kinetic_energy": "F 77%, Zn 19%"}, {"frequency_cm-1": 368, "symmetry": "Ag", "relative_intensity": null, "raman_active": true, "kinetic_energy": "F 87%", "motion": "stretches Ge–F"}, {"frequency_cm-1": 377, "symmetry": "Bg", "relative_intensity": null, "raman_active": true, "kinetic_energy": "F 92%", "motion": "stretches Ge–F"}, {"frequency_cm-1": 384, "symmetry": "Au (∥ b)", "relative_intensity": 16, "raman_active": false, "kinetic_energy": "F 85%", "motion": "stretches Ge–F"}, {"frequency_cm-1": 388, "symmetry": "Bu (⊥ b)", "relative_intensity": 100, "raman_active": false, "kinetic_energy": "F 73%, Zn 25%"}, {"frequency_cm-1": 419, "symmetry": "Bu (⊥ b)", "relative_intensity": 19, "raman_active": false, "kinetic_energy": "F 92%", "motion": "stretches Ge–F"}, {"frequency_cm-1": 441, "symmetry": "Ag", "relative_intensity": null, "raman_active": true, "kinetic_energy": "F 91%"}, {"frequency_cm-1": 454, "symmetry": "Bg", "relative_intensity": null, "raman_active": true, "kinetic_energy": "F 88%"}, {"frequency_cm-1": 474, "symmetry": "Au (∥ b)", "relative_intensity": 0, "raman_active": false, "kinetic_energy": "F 99%"}, {"frequency_cm-1": 489, "symmetry": "Ag", "relative_intensity": null, "raman_active": true, "kinetic_energy": "F 90%", "motion": "stretches Ge–F"}, {"frequency_cm-1": 537, "symmetry": "Bu (⊥ b)", "relative_intensity": 29, "raman_active": false, "kinetic_energy": "F 77%, Ge 23%", "motion": "stretches Ge–F"}, {"frequency_cm-1": 540, "symmetry": "Ag", "relative_intensity": null, "raman_active": true, "kinetic_energy": "F 77%, Ge 23%", "motion": "stretches Ge–F"}, {"frequency_cm-1": 569, "symmetry": "Bg", "relative_intensity": null, "raman_active": true, "kinetic_energy": "F 79%, Ge 21%", "motion": "stretches Ge–F"}, {"frequency_cm-1": 582, "symmetry": "Au (∥ b)", "relative_intensity": 73, "raman_active": false, "kinetic_energy": "F 79%, Ge 21%", "motion": "stretches Ge–F"}]}, "structure": {"cell": {"a": 10.577, "b": 12.151, "c": 5.927, "beta": 126.97}, "sites": [["Zn", "4e", 0, 0.054, 0.25], ["Ge", "8f", 0.1818, 0.3806, 0.1847], ["F", "8f", 0.1039, 0.0698, 0.6863], ["F", "8f", 0.1856, 0.1489, 0.4117], ["F", "8f", 0.1494, 0.5157, 0.2664]], "relaxed_in": "r²SCAN+rVV10", "starting_structure": "a calculated one from the Alexandria database"}, "ground_state": {"method": "r²SCAN+rVV10", "program": "dft", "energy_above_hull_meV_per_atom": 120, "magnetic_order": "none"}, "notes_on_the_results": {"notes": ["The second strongest line, at 326 cm⁻¹, is 85% as strong as the strongest, so a small error could make them change places.", "The Born charges, as means over directions and each element's atoms, are 2.17 for Zn, 2.29 for Ge and −1.13 for F. A line's dipole needn't follow from the mean Born charges, since their principal values run from −2.09 to −0.45 for F.", "The remaining notes are on the crystal's structure and ground state.", "The crystal's relaxation moved far from the starting structure."]}, "run_times": {"this_property": ["r²SCAN+rVV10 finite-difference Γ-point phonons with their ground state (18 atoms, 36 k-points): 2.8 min on 16 vCPUs (Intel Xeon).", "r²SCAN DFPT permittivity and Born charges with their ground state (18 atoms, 36 k-points, further k-points of its own for the field's response): 22 s on 16 vCPUs (Intel Xeon).", "Together these used 50 vCPU-minutes."]}}